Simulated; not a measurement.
{"material": "Cmcm CaAg(010) on Cmcm SrSn(010)", "family": "joints between two conductors", "design": {"substrate": "SrSn", "film": "CaAg", "fit": 1}, "method": "One abrupt interface between two stoichiometric slabs in vacuum, at 0 K, with the film strained to the substrate. Indices are on the axes of each space group's standard setting. Each crystal was relaxed beforehand in r²SCAN+rVV10 in VASP. The learned potential PET-MAD ranked its faces and endings, and with D3 chose the arrangement, and but for magnetic metals and some other magnets set the film's thinning and inner displacements and each slab's far face, which DFT holds as they are. r²SCAN+rVV10 in our DFT code (PAW, 480 eV, dipole correction) relaxed up to 6 Å on each side of the interface, and the same atoms of each slab alone, for up to three pairs of endings. The values are those of the pair with the highest work of separation less the cost of its two cuts, which is the potential's less what the bare slabs gain in DFT.", "check_against_measurements": {"summary": "The works were compared with published values for 30 pairs. The 6 pairs of solid elements, whose values rest on estimated surface energies, were 0.27 J/m² off (root mean square), but the 24 of a metal on a carbide, nitride or boride, mostly measured as liquid drops and then raised by 28% (the median by which the solid metals' calculated surface energies exceed their liquids' measured surface tensions), were 1.3 J/m² too high on average, and their differences hardly beat predicting none (1.15 against 1.26 J/m²). The work functions of 41 faces, nearly all of elements, were 0.31 eV off, and 0.11 eV too low on average. Works between other compounds, and the distance, are unchecked. About a fifth of the library was added after this comparison: most of its magnets, ordered alloys and semimetals, every crystal of over 24 atoms, and those with Pr, Nd or a noble gas.", "properties": {"work of separation": {"bar": "missed, with an error in a change of 1.18 J/m², against a bar of 0.45 and 1.44 for predicting no change", "least_change_taken_as_resolved": "1.45 J/m²"}, "contact potential": {"bar": "missed, with an error in a change of 0.41 eV, against a bar of 0.30 and 0.82 for predicting no change", "least_change_taken_as_resolved": "0.45 eV"}}}, "warnings": ["Nothing tests how far the two crystals would react in time, or whether this interface could be grown. Other faces, endings or oxygen contents can give very different values."], "substrate": {"formula": "SrSn", "space_group": "Cmcm", "lattice_lengths_A": [5.071, 12.067, 4.5], "face": "(010)", "cells_in_the_ending": 1, "outer_planes_before_relaxing": "Sr, Sn at 0.7 Å, Sn at 2.6 Å", "on_the_relaxed_bare_face": "each element's outermost atom lies at a depth of 0.0 Å for Sr and 0.6 Å for Sn", "bare_work_function_eV": 2.08}, "film": {"formula": "CaAg", "space_group": "Cmcm", "lattice_lengths_A": [3.979, 11.276, 4.695], "face": "(010)", "cells_in_the_ending": 1, "outer_planes_before_relaxing": "Ca, Ag at 0.8 Å, Ag at 2.4 Å", "on_the_relaxed_bare_face": "each element's outermost atom lies at a depth of 0.0 Å for Ca and 0.9 Å for Ag", "note": "The lattice lengths are the unstrained crystal's, and the bare levels the strained film's.", "bare_work_function_eV": 2.98}, "fit": "4 cells of CaAg(010) on 3 of SrSn(010), with [001] along [001], in 68.4 Å² and 72 atoms; the film is strained by −4.2% and −4.4% in the plane and +4.4% along its normal", "values": {"work_of_separation_J_per_m2": 0.93, "shortest_distance_across_A": 3.27, "contact_potential_eV": 0.91}, "standard_errors": {}, "definitions": {"work_of_separation_J_per_m2": "The energy to part the interface into two relaxed slabs, with the film still strained.", "shortest_distance_across_A": "The shortest distance between an atom of the substrate and one of the film.", "contact_potential_eV": "The film's work function less the substrate's, on the bare faces that join."}, "search": ["the learned potential PET-MAD, with D3's dispersion, relaxed 32 placings, and has a work of separation of 0.98 J/m² for this one", "SrSn ends, before relaxing and in one cell of its face, in Sr, Sn at 0.7 Å, Sn at 2.6 Å", "CaAg ends, before relaxing and in one cell of its face, in Ca, Ag at 0.8 Å, Ag at 2.4 Å"], "other_endings": [], "bonding": "shortest distance across 3.27 Å (Ca–Sn, the film's atom first); contacts within 1.17 times their covalent radii and 0.7 Å of both atoms' shortest: Ca–Sn 5.8 per nm² at 3.27–3.52 Å, Ag–Sr 4.4 per nm² at 3.39–3.59 Å, Ca–Sr 5.8 per nm² at 3.64 Å", "structure": {"cell_A": [[4.5, 0.0, 0.0], [0.0, 15.212, 0.0], [0.0, 0.0, 40.32]], "symbols": "Sr Sn Sn Sr Sr Sn Sn Sr Sr Sn Sn Sr Sr Sn Sn Sr Sr Sn Sn Sr Sr Sn Sn Sr Ca Ag Ag Ca Ca Ag Ag Ca Ca Ag Ag Ca Ca Ag Ag Ca Ca Ag Ag Ca Ca Ag Ag Ca Ca Ag Ag Ca Ca Ag Ag Ca Ca Ag Ag Ca Ca Ag Ag Ca Ca Ag Ag Ca Ca Ag Ag Ca", "substrate_atoms": 24, "positions_from_the_learned_potential_A": [[1.13, 2.54, 6.77], [3.37, 5.07, 7.28], [1.13, 0.0, 9.24], [3.37, 2.54, 9.94], [1.13, 15.21, 12.63], [3.38, 2.54, 13.29], [1.13, 2.51, 15.19], [3.38, 4.96, 15.87], [1.13, 7.61, 6.77], [3.37, 10.14, 7.28], [1.13, 5.07, 9.24], [3.37, 7.61, 9.94], [1.13, 5.11, 12.7], [3.38, 7.6, 13.53], [1.13, 7.59, 15.54], [3.38, 10.24, 15.86], [1.13, 12.68, 6.77], [3.37, 0.0, 7.28], [1.13, 10.14, 9.24], [3.37, 12.68, 9.94], [1.13, 10.08, 12.69], [3.38, 12.66, 13.29], [1.13, 12.68, 15.19], [3.38, 15.21, 15.84], [3.39, 5.69, 33.55], [1.14, 3.79, 32.68], [3.39, 3.79, 31.0], [1.14, 5.69, 30.16], [3.39, 3.79, 27.73], [1.14, 5.69, 26.89], [3.39, 1.89, 25.17], [1.14, 3.79, 24.33], [3.38, 5.67, 21.91], [1.13, 3.78, 21.06], [3.38, 3.9, 19.31], [1.13, 1.99, 18.43], [3.39, 9.49, 33.55], [1.14, 7.59, 32.68], [3.39, 7.6, 31.0], [1.14, 9.5, 30.16], [3.39, 7.6, 27.73], [1.14, 9.5, 26.89], [3.39, 5.7, 25.17], [1.14, 7.6, 24.33], [3.39, 9.53, 21.92], [1.14, 7.61, 21.18], [3.38, 7.6, 19.44], [1.13, 5.8, 18.61], [3.39, 13.3, 33.55], [1.14, 11.4, 32.68], [3.39, 11.4, 31.0], [1.14, 13.3, 30.16], [3.39, 11.4, 27.73], [1.14, 13.3, 26.89], [3.39, 9.5, 25.17], [1.14, 11.4, 24.33], [3.38, 13.32, 21.85], [1.14, 11.42, 21.06], [3.39, 11.3, 19.31], [1.14, 9.39, 18.61], [3.39, 1.89, 33.55], [1.14, 15.2, 32.68], [3.39, 15.2, 31.0], [1.14, 1.89, 30.16], [3.39, 15.2, 27.73], [1.14, 1.89, 26.89], [3.39, 13.3, 25.17], [1.14, 15.2, 24.33], [3.38, 1.88, 21.85], [1.13, 15.21, 20.97], [3.38, 15.2, 19.23], [1.13, 13.2, 18.42]], "relaxed_positions_A": [[1.13, 2.54, 6.77], [3.37, 5.07, 7.28], [1.13, 0.0, 9.24], [3.37, 2.54, 9.94], [1.13, 15.21, 12.63], [3.38, 2.54, 13.29], [1.13, 2.52, 15.21], [3.38, 4.96, 15.89], [1.13, 7.61, 6.77], [3.37, 10.14, 7.28], [1.13, 5.07, 9.24], [3.37, 7.61, 9.94], [1.13, 5.13, 12.71], [3.38, 7.6, 13.54], [1.13, 7.6, 15.58], [3.38, 10.24, 15.89], [1.13, 12.68, 6.77], [3.37, 0.0, 7.28], [1.13, 10.14, 9.24], [3.37, 12.68, 9.94], [1.13, 10.08, 12.71], [3.38, 12.67, 13.29], [1.13, 12.69, 15.21], [3.38, 15.21, 15.84], [3.39, 5.69, 33.64], [1.14, 3.79, 32.76], [3.38, 3.8, 31.08], [1.13, 5.7, 30.25], [3.38, 3.79, 27.81], [1.13, 5.7, 26.98], [3.38, 1.9, 25.25], [1.13, 3.8, 24.42], [3.38, 5.69, 21.95], [1.13, 3.79, 21.07], [3.38, 3.91, 19.32], [1.13, 2.01, 18.44], [3.39, 9.49, 33.64], [1.14, 7.59, 32.76], [3.38, 7.6, 31.08], [1.13, 9.5, 30.25], [3.38, 7.6, 27.81], [1.13, 9.5, 26.98], [3.38, 5.7, 25.25], [1.13, 7.6, 24.42], [3.38, 9.52, 21.96], [1.13, 7.6, 21.2], [3.38, 7.6, 19.47], [1.13, 5.82, 18.62], [3.39, 13.3, 33.64], [1.14, 11.4, 32.76], [3.38, 11.4, 31.08], [1.13, 13.3, 30.25], [3.38, 11.4, 27.81], [1.13, 13.3, 26.98], [3.38, 9.5, 25.25], [1.13, 11.4, 24.42], [3.38, 13.31, 21.88], [1.13, 11.41, 21.07], [3.38, 11.29, 19.32], [1.13, 9.38, 18.62], [3.39, 1.89, 33.64], [1.14, 15.2, 32.76], [3.38, 15.2, 31.08], [1.13, 1.89, 30.25], [3.38, 15.2, 27.81], [1.13, 1.89, 26.98], [3.38, 13.31, 25.25], [1.13, 15.21, 24.42], [3.38, 1.89, 21.88], [1.13, 15.21, 20.96], [3.38, 15.21, 19.24], [1.13, 13.19, 18.44]], "largest_force_eV_per_A": 0.031}, "run_times": ["structure search with the learned potential PET-MAD and D3 (72 atoms): 93 s on 16 vCPUs (AMD EPYC).", "r²SCAN+rVV10 relaxation of a slab in our DFT code, 2 runs (48 to 72 atoms): 158 to 443 s each on 16 vCPUs (AMD EPYC).", "r²SCAN+rVV10 single point of a slab in our DFT code, 3 runs (24 to 72 atoms): 37 to 441 s each on 16 vCPUs (AMD EPYC).", "r²SCAN+rVV10 relaxation of a slab in our DFT code (24 atoms): 57 s on 16 vCPUs (AMD EPYC)."]}